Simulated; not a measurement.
{"formula": "CuScZrS4", "space_group": "Imma", "property": "band gap under pressure", "method": {"name": "r²SCAN, from cells of slightly less and more volume with the shape and atoms relaxed, at 0 K", "program": "dft", "known_error": "In our tests of r²SCAN on nine mostly stiff crystals without moments, the gap's dE/d ln V was on average 1.0 eV from the measured one and its dE/dP 7 meV per GPa, though a soft crystal's error per GPa can be many times that."}, "notes": ["The remaining notes are on the crystal's structure and ground state.", "r²SCAN puts Cu's and Ag's filled d levels too high, so such a compound's gap is typically 0.6 to 1.1 eV too narrow, and can close."], "values": {"gap_slope_with_pressure_meV_per_GPa": -31.2, "gap_slope_with_log_volume_eV": 2.65, "least_direct_gap_slope_with_log_volume_eV": 2.65, "hydrostatic_bulk_modulus_GPa": 84.9}, "structure": {"cell": {"a": 7.38, "b": 7.361, "c": 10.428}, "sites": [["Cu", "4e", 0, 0.25, 0.6207], ["Sc", "4a", 0, 0, 0], ["Zr", "4c", 0.25, 0.25, 0.25], ["S", "8h", 0, 0.0054, 0.2487], ["S", "8i", 0.2435, 0.25, 0.0048]], "relaxed_in": "r²SCAN", "starting_structure": "a calculated one from the Alexandria database"}, "ground_state": {"method": "r²SCAN", "program": "dft", "energy_above_hull_meV_per_atom": 0, "band_gap_eV": 0.08, "magnetic_order": "none"}, "notes_on_the_results": {"notes": ["With 1% less and more volume (steps of 0.01 in ln V), and the shape and atoms relaxed, the pressure changes by +0.87 and −0.83 GPa, which is a bulk modulus of 84.9 GPa. Each 1% of volume changes a by 0.32%, b by 0.36% and c by 0.33%.", "The r²SCAN gap changes by −27 meV when squeezed and by +26 meV when stretched, so dE/d ln V is 2.65 eV and dE/dP is −31.2 meV per GPa.", "The gap stays direct, so the least direct gap has nearly the same slope."]}, "run_times": {"this_property": ["r²SCAN relaxation in a fixed cell, 6 runs (14 atoms, 300 k-points): from 22 s (1 step) to 32 s (5 steps) on 16 vCPUs (AMD EPYC), summing to 2.6 min.", "r²SCAN single point with band energies, 3 runs (14 atoms): from 10 s (72 k-points, bands at 91 k-points) to 18 s (192 k-points, bands at 153 k-points) on 16 vCPUs (AMD EPYC), summing to 42 s.", "Together these used 53 vCPU-minutes."]}}